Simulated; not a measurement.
{"material": "amorphous Si₉₁Ba₉ oxide", "family": "silicate glasses and oxynitrides", "design": {"base": "Si", "second": "Ba", "second_percent": 9, "third": null, "third_percent": 0, "fourth": null, "fourth_percent": 0, "nitrogen": 0}, "nominal_atomic_percent": {"Ba": 3.09, "O": 65.64, "Si": 31.27}, "method": "One cell of this glass, which learned potentials quenched from the melt and DFT then relaxed. One cell's values scatter about the glass's. Springs kept the hot anions from pairing. So fast a quench leaves more disorder than a real glass has, and the composition may really crystallise or unmix. VASP then calculated the cells in r²SCAN+rVV10 at one k-point, without spin. A cell counts as relaxed if no force is over 0.15 eV/Å. A learned potential proposes how the ions follow a strain or a field, and directions in which it slides are pinned. That can leave one cell's modulus a fifth too high. The moduli are Voigt's averages, an upper bound. Neighbours are counted within 1.32 times the cation's usual distance to its three nearest anions, and their means are over the cations. The mean bond length averages each kind of bond's median. The formation energy is from the elements' crystals and molecules, whose runs had their own cutoff and k-meshes, with no correction. The electrons' responses are plain r²SCAN's. The spectrum is of independent electrons on a finer mesh, with the empty bands raised by HSE06's shift. Tauc's line is fitted where α is 30,000 to 200,000 per cm, and no gap is given where it ends well below the cells' lowest transitions. The index is at 633 nm, from ε∞ in a finite field, with that spectrum's dispersion.", "check_against_measurements": {"summary": "Against measurements on dense films and bulk glasses of oxides and oxynitrides, this method's mean error, and its root-mean-square error in a change, were: density 1% low and 5% (45 cases); Young's modulus 18% low and 21% (29 cases); index 1% high and 3% (34 cases); dielectric constant κ 3% low and 37% (76 cases); Tauc gap 13% low and 23% (31 cases, and 1 with no value). Over amorphous materials of all sorts, they were 1% high and 2% for 50 bond lengths, and 1% high and 13% for 53 coordination numbers. No formation energy or thermal conductivity was compared.", "properties": {"density": {"bar": "met", "least_change_taken_as_resolved": "12%"}, "Young's modulus": {"bar": "missed, with an error in a change of 21% (23% among films), against a bar of 11% and 64% for predicting no change", "least_change_taken_as_resolved": "26%"}, "refractive index": {"bar": "missed, with an error in a change of 4.1% among films, against a bar of 3.5% and 19% for predicting no change", "least_change_taken_as_resolved": "7%"}, "dielectric constant κ": {"bar": "missed, with an error in a change of 37% (45% among films), against a bar of 15% and 90% for predicting no change", "least_change_taken_as_resolved": "57%"}, "Tauc gap": {"bar": "missed, with an error in a change of 23%, against a bar of 9% and 39% for predicting no change", "least_change_taken_as_resolved": "26%"}, "mean bond length": {"bar": "missed, with an error in a change of 2.7% among films, against a bar of 2% and 22% for predicting no change", "least_change_taken_as_resolved": "4%"}, "mean coordination number": {"bar": "missed, with an error in a change of 13% (15% among films), against a bar of 10% and 69% for predicting no change", "least_change_taken_as_resolved": "17%"}}}, "atoms_in_the_cell": {"Ba": 3, "O": 65, "Si": 31}, "density_g_per_cm3": 2.579, "youngs_modulus_gpa": 68.307, "mean_coordination": 4.294, "mean_bond_length_angstrom": 1.822, "formation_energy_ev_per_atom": -2.998, "static_dielectric_constant": 4.753, "refractive_index": 1.504, "tauc_gap_ev": 6.498, "bulk_modulus_gpa": 38.347, "shear_modulus_gpa": 28.388, "electronic_dielectric_constant": 2.234, "hse06_gap_between_levels_at_gamma_ev": 5.395, "failures": [], "structure_from_the_learned_potential": {"cubic_cell_side_angstrom": 11.461, "positions_angstrom": {"Ba": [[10.523, 4.972, 1.546], [3.188, 10.403, 1.45], [9.359, 1.037, 9.392]], "O": [[1.133, 0.951, 2.401], [11.211, 4.068, 9.302], [4.507, 8.32, 6.042], [3.782, 5.743, 5.915], [8.59, 5.56, 5.629], [0.008, 10.113, 2.048], [6.534, 9.567, 3.527], [5.393, 1.428, 10.761], [6.873, 3.238, 4.304], [2.276, 3.833, 10.034], [10.12, 6.029, 7.86], [10.077, 8.707, 0.321], [9.605, 2.775, 11.336], [3.566, 4.742, 0.855], [8.3, 3.073, 2.1], [10.947, 7.405, 2.377], [10.235, 0.146, 6.562], [4.384, 9.783, 10.002], [4.824, 4.018, 10.163], [5.965, 9.558, 7.938], [1.062, 7.937, 10.804], [6.434, 8.02, 9.922], [9.935, 1.002, 1.867], [8.229, 7.688, 4.253], [1.488, 3.486, 7.467], [6.133, 6.39, 5.129], [2.068, 10.869, 9.657], [5.555, 10.718, 5.687], [8.509, 10.193, 5.097], [10.909, 4.463, 5.992], [0.911, 3.427, 1.353], [5.564, 6.728, 7.726], [3.312, 2.407, 1.98], [7.746, 0.992, 0.421], [6.683, 0.675, 3.891], [4.779, 2.18, 8.252], [3.213, 6.271, 10.278], [5.547, 10.926, 1.065], [6.84, 10.731, 10.195], [2.606, 8.379, 8.759], [2.009, 1.221, 0.054], [10.514, 6.33, 10.515], [7.586, 5.378, 3.136], [6.542, 1.753, 6.331], [8.092, 7.596, 7.941], [7.323, 5.532, 9.212], [3.576, 10.387, 7.485], [10.405, 8.512, 9.223], [0.85, 1.707, 9.209], [10.164, 8.759, 6.59], [8.775, 3.868, 7.62], [5.734, 3.704, 1.936], [1.879, 4.078, 5.021], [4.175, 10.907, 3.512], [0.151, 2.1, 5.566], [4.239, 3.134, 5.782], [7.051, 2.901, 9.36], [8.921, 1.788, 5.034], [1.061, 6.268, 8.795], [10.811, 0.114, 4.088], [6.172, 4.149, 7.253], [9.065, 9.453, 2.596], [8.725, 10.107, 7.909], [11.154, 11.399, 10.718], [3.897, 4.548, 3.518]], "Si": [[8.069, 9.235, 3.83], [1.153, 3.267, 9.035], [3.462, 4.715, 10.707], [7.616, 6.25, 4.532], [11.164, 0.184, 2.507], [10.885, 7.957, 10.659], [0.759, 3.518, 6.024], [8.917, 1.958, 1.024], [2.033, 7.211, 9.682], [5.94, 9.548, 9.556], [1.768, 2.124, 1.435], [6.808, 6.994, 8.716], [3.472, 4.386, 5.066], [4.882, 9.751, 6.735], [4.994, 6.788, 6.205], [7.078, 3.841, 2.826], [5.384, 2.769, 6.853], [9.417, 10.217, 6.405], [1.088, 0.529, 10.341], [6.349, 0.258, 0.008], [11.061, 5.659, 9.122], [5.454, 2.595, 9.687], [3.118, 9.906, 8.959], [9.361, 8.566, 8.02], [7.289, 1.778, 4.881], [9.588, 4.985, 6.726], [5.638, 10.852, 4.048], [10.428, 8.819, 1.938], [4.107, 3.816, 2.082], [10.384, 1.112, 5.253], [7.351, 4.154, 8.368]]}}, "structure_relaxed_by_dft": {"cubic_cell_side_angstrom": 11.435, "positions_angstrom": {"Ba": [[10.475, 4.947, 1.522], [3.209, 10.365, 1.389], [9.316, 1.011, 9.368]], "O": [[1.154, 0.909, 2.393], [11.17, 4.06, 9.256], [4.517, 8.306, 5.998], [3.768, 5.717, 5.918], [8.591, 5.549, 5.59], [11.424, 10.053, 2.042], [6.469, 9.574, 3.511], [5.384, 1.424, 10.785], [6.872, 3.257, 4.3], [2.25, 3.825, 10.034], [10.096, 6.043, 7.832], [10.01, 8.688, 0.313], [9.613, 2.767, 11.308], [3.568, 4.725, 0.87], [8.311, 3.068, 2.103], [10.817, 7.362, 2.391], [10.188, 0.151, 6.557], [4.392, 9.821, 9.958], [4.805, 4.0, 10.138], [5.95, 9.562, 7.888], [1.053, 7.925, 10.797], [6.428, 8.04, 9.895], [9.933, 0.999, 1.884], [8.165, 7.698, 4.25], [1.508, 3.456, 7.458], [6.12, 6.338, 5.136], [2.049, 10.844, 9.628], [5.5, 10.74, 5.641], [8.453, 10.195, 5.082], [10.901, 4.445, 5.998], [0.924, 3.406, 1.371], [5.528, 6.715, 7.728], [3.328, 2.377, 1.973], [7.754, 0.99, 0.426], [6.672, 0.707, 3.854], [4.794, 2.13, 8.253], [3.208, 6.262, 10.287], [5.599, 10.832, 1.056], [6.854, 10.753, 10.132], [2.625, 8.363, 8.764], [2.016, 1.202, 0.052], [10.485, 6.316, 10.493], [7.567, 5.383, 3.107], [6.563, 1.747, 6.323], [8.06, 7.567, 7.903], [7.298, 5.526, 9.225], [3.549, 10.369, 7.443], [10.385, 8.49, 9.189], [0.818, 1.696, 9.208], [10.125, 8.739, 6.552], [8.756, 3.873, 7.61], [5.745, 3.671, 1.913], [1.889, 4.052, 5.002], [4.135, 10.995, 3.455], [0.163, 2.085, 5.55], [4.24, 3.102, 5.784], [7.049, 2.888, 9.373], [8.921, 1.796, 4.999], [1.064, 6.259, 8.784], [10.806, 0.082, 4.09], [6.153, 4.13, 7.271], [8.995, 9.458, 2.575], [8.686, 10.074, 7.895], [11.119, 11.344, 10.727], [3.93, 4.517, 3.52]], "Si": [[8.004, 9.239, 3.814], [1.139, 3.251, 9.023], [3.449, 4.698, 10.697], [7.596, 6.24, 4.514], [11.155, 0.153, 2.506], [10.848, 7.948, 10.638], [0.777, 3.498, 6.015], [8.927, 1.95, 1.03], [2.032, 7.199, 9.678], [5.946, 9.566, 9.507], [1.778, 2.098, 1.441], [6.783, 6.984, 8.705], [3.481, 4.358, 5.064], [4.86, 9.749, 6.687], [4.978, 6.766, 6.197], [7.08, 3.839, 2.811], [5.386, 2.741, 6.855], [9.369, 10.197, 6.387], [1.071, 0.515, 10.33], [6.363, 0.25, 0.014], [11.032, 5.653, 9.094], [5.448, 2.575, 9.691], [3.113, 9.902, 8.926], [9.338, 8.53, 7.987], [7.289, 1.792, 4.862], [9.572, 4.982, 6.704], [5.593, 10.883, 4.0], [10.349, 8.79, 1.933], [4.12, 3.787, 2.082], [10.374, 1.097, 5.238], [7.341, 4.146, 8.379]]}}, "run_times": ["melt and quench on the learned potential PET-MAD-S 1.6 (with VASP's single points, to correct its pressure), 6 runs (99 atoms): 3,433 to 7,487 s each on 4 vCPUs (AMD EPYC, Intel Xeon).", "r²SCAN+rVV10 relaxation in VASP, 6 runs (99 atoms): 380 to 1,256 s each on 16 vCPUs (AMD EPYC).", "r²SCAN response to a field in VASP, 4 runs (99 atoms): 1,263 to 2,003 s each on 16 vCPUs (AMD EPYC).", "r²SCAN+rVV10 force constants in VASP, 4 runs (99 atoms): 427 to 953 s each on 16 vCPUs (AMD EPYC).", "r²SCAN+rVV10 elastic constants in VASP, 6 runs (99 atoms): 826 to 1,284 s each on 16 vCPUs (AMD EPYC).", "HSE06 levels in VASP, 4 runs (99 atoms): 174 to 250 s each on 16 vCPUs (AMD EPYC, Intel Xeon).", "r²SCAN optical spectrum in VASP, 4 runs (99 atoms): 462 to 552 s each on 16 vCPUs (AMD EPYC, Intel Xeon)."]}